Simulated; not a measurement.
{"formula": "BaPdAlSi2", "space_group": "I-4m2", "property": "Bader charges", "method": {"name": "r²SCAN, with Bader's analysis of the density", "program": "our DFT code", "known_error": "In our tests on over 100 crystals, our DFT code's and VASP's mean charges of an element differed by 0.01 e in the median, and by about 0.3 e at most, in perchlorates, where our DFT code's match a calculation with all the electrons."}, "notes": ["A Bader charge is not an oxidation state: in a salt it's usually smaller, and in an alloy it also counts how the atoms share the space.", "Our own script averages the atoms' charges, and gives any maximum of the density on a bond between two like atoms of a non-metal or metalloid to those atoms.", "Electrons between the atoms, as in an electride, count as an atom's unless the density has a maximum there."], "values": {"mean_charges_e": {"Ba": 1.17, "Pd": -0.77, "Al": 1.69, "Si": -1.04}, "mean_basin_volumes_Å3": {"Ba": 23.7, "Pd": 21.3, "Al": 8.8, "Si": 23.5}}, "structure": {"cell": {"a": 4.328, "c": 10.757}, "sites": [["Ba", "2a", 0, 0, 0], ["Pd", "2c", 0, 0.5, 0.25], ["Al", "2d", 0, 0.5, 0.75], ["Si", "4e", 0, 0, 0.3783]], "relaxed_in": "r²SCAN", "starting_structure": "a calculated one from the Alexandria database"}, "ground_state": {"method": "r²SCAN", "program": "our DFT code", "energy_above_hull_meV_per_atom": 99, "magnetic_order": "none"}, "run_times": {"this_property": ["Our DFT code, r²SCAN single point with Bader charges (5 atoms, 864 k-points): 12 s on 4 vCPUs (AMD EPYC)."]}}